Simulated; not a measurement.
{"title": "Diffusion of Ru through IrAl, by Ir vacancies", "series": ["Guests in IrAl, on the Ir site", "Ru in intermetallic compounds, on a host atom's site"], "method": "Plane-wave PAW DFT in our DFT code, in a neutral periodic cell of the ideal crystal, of fixed size, at 0 K, with no zero-point energy or spin–orbit coupling. The learned potential PET-OMat-S 1.0 proposed starting structures, and gives none of the values. r²SCAN relaxed them with quicker settings: a 2×2×2 k-mesh, a smearing of 0.2 eV, coarser grids, larger cores for a host's late metals, and plane waves that fade out around 390 eV. r²SCAN's energies are single points at those structures, on a 5×5×5 mesh (interpolated from a coarser one) with that cutoff at 570 eV and a search for lower electronic and magnetic states, and are extrapolated from a smearing of 0.1 eV to none. PBEsol, RPBE and optB86b-vdW gave single points on the coarse mesh, with spin only where r²SCAN has moments and with those structures stretched to each one's own lattice, and take r²SCAN's correction for the mesh.", "search": "The potential found 7 forms and tried 35 paths between them. r²SCAN then made 7 relaxations, screened the saddles that could matter by single points, and made 2 climbing-image elastic bands, from bent starts. No saddle's vibrations were calculated. The search allows one vacancy, within 5.4 Å of the guest, and at most one host atom on a wrong site, so it leaves out clusters of vacancies. This is diffusion through the perfect lattice, while in a real film grain boundaries are often much faster.", "definitions": "The migration barrier is the highest saddle of the lowest path found on which the guest can travel without end, over the defect's lowest form. The pair has to travel as a whole, so the vacancy must also get round the guest, or leave it and come back. A binding energy is positive where the two attract. The activation energies are the highest saddle over the lone guest on its site, with and without the cost of making the vacancy, and hold at low temperature while few guests are paired. But where a vacancy costs less than the binding energy, most guests on these sites are paired in equilibrium, so the one with equilibrium vacancies counts from the pair, and equals the migration barrier. Clusters aren't allowed for. A guest that prefers another sort of site has to pay that difference too. A removed host atom joins its own pure element (face-centred cubic Ir; face-centred cubic Al), so energies for different sites aren't for one equilibrium. A relaxation volume is by how much the defect would swell a free crystal, and directions are on the conventional cell's three axes.", "known_errors": "Against measurements, the main method's activation energies with equilibrium vacancies, taken at a pure element's chemical potential or midway between the two and not at these records' narrower limits, were 51% off on average (2.25 eV, and at worst 101% too high, for Mo in MoSi₂) for 10 cases in TiC, ZrC, NbC, NiAl, MoSi₂, TiSi₂, CoSi₂ and TiN, and 9 were too high. That misses our mark for the values. The other functionals erred alike. The cell's size and the search's limits explain a part. The rest, which wasn't tested, is probably that real samples are off stoichiometry, and diffuse by clusters of defects or along boundaries. So diffusion in a real film may be many decades faster. The barrier wasn't checked apart from the other terms. In tests, a final mesh 1.6 times as dense moved 9 barriers by 0.01 eV on average (0.4% of their size, and 0.03 eV at most), and 21 vacancies' formation energies by 0.03 eV on average (1.4% of their size, and 0.13 eV at most). Cells of twice the size moved 14 barriers by 0.09 eV on average (3.0% of their size, and 0.39 eV at most), and 12 vacancies' formation energies by 0.07 eV on average (2.3% of their size, and 0.29 eV at most). VASP in our DFT code's place moved 7 barriers by 0.01 eV on average (0.3% of their size, and 0.02 eV at most), and 4 vacancies' formation energies by 0.01 eV on average (0.3% of their size, and 0.02 eV at most). The search can miss a lower path or form. Of 53 routes that a test searched again, twice as hard and with other potentials, 4 ended with a saddle or a resting form over 0.1 eV lower, and 2 with one that much higher, by up to 23% of the barrier. Binding energies are less sure in proportion. The denser mesh moved 7 of them by 0.03 eV on average (9% of their size, and 0.06 eV at most), and the larger cells moved 10 by 0.04 eV (10%, and 0.14 eV at most).", "doubts": ["Some of these results are doubtful; see the notes after them."], "host": {"name": "IrAl", "structure": "CsCl type", "space_group": "Pm-3m (221)", "r²SCAN lattice constants, Å": [2.994, 2.994, 2.994], "r²SCAN bulk modulus, GPa": 250, "supercell": "108 sites, at least 12.7 Å from their images", "formation energy, eV per atom": {"r²SCAN": -1.04, "PBEsol": -0.93, "RPBE": -0.92, "optB86b-vdW": -0.93}, "r²SCAN mean Bader charges, e": {"Ir": -2.33, "Al": 2.33}}, "values": {"migration barrier, eV": {"r²SCAN": 5.3, "PBEsol": 5.12, "RPBE": 4.76, "optB86b-vdW": 4.92}, "vacancy's formation energy, eV": {"against pure Ir": {"r²SCAN": 0.61, "PBEsol": 0.62, "RPBE": 0.56, "optB86b-vdW": 0.57}}, "binding energy of the lowest pair, eV": {"r²SCAN": -0.1, "PBEsol": -0.07, "RPBE": -0.06, "optB86b-vdW": -0.06}, "activation energy at a fixed concentration of vacancies, eV": {"r²SCAN": 5.39, "PBEsol": 5.19, "RPBE": 4.81, "optB86b-vdW": 4.98}, "r²SCAN binding energy of a pair 5.19 Å apart, partly with the quicker settings, eV": -0.1, "the path's highest hop that moves the guest": {"in which": "the guest moves 3.07 Å", "its top over the lowest pair, eV": {"r²SCAN": 5.29, "PBEsol": 5.12, "RPBE": 4.76, "optB86b-vdW": 4.92}}, "directions": "That barrier is for travel in all three dimensions.", "agreement": "r²SCAN, PBEsol, RPBE and optB86b-vdW put the migration barrier from 4.76 to 5.30 eV, a spread of 10% of r²SCAN's value."}, "rates": {"about": "Each is log₁₀ of a rate in s⁻¹, as ν exp(−E/kT) with that functional's energy. ν is 3.8 THz, the frequency in a sine-shaped well of the limiting hop's r²SCAN height, length and mass. That leaves out the entropy and the number of equivalent hops, which can add two or more decades, and an error of 0.1 eV is 0.75 decades at 400 °C.", "one pair's passages over the highest saddle": {"100 °C": {"r²SCAN": -58.9, "PBEsol": -56.6, "RPBE": -51.6, "optB86b-vdW": -53.9}, "400 °C": {"r²SCAN": -27.1, "PBEsol": -25.8, "RPBE": -23.0, "optB86b-vdW": -24.3}, "800 °C": {"r²SCAN": -12.3, "PBEsol": -11.5, "RPBE": -9.8, "optB86b-vdW": -10.5}}}, "the lowest form, in r²SCAN": {"form": "The guest is on a site of Ir, 0.01 Å from its centre. Empty site: Ir (4.2 Å from the guest).", "guest's nearest atoms' distances, Å": {"Al": [2.56, 2.56, 2.56, 2.56, 2.57, 2.57, 2.61, 2.61], "Ir": [3.0, 3.0, 3.0, 3.0, 3.01, 3.01]}, "guest's Bader charge, e": -1.84, "guest's Bader volume, Å³": 20.5, "guest's moment, μB": 0.0, "relaxation volume, Å³": -6.7, "atoms around the guest (x y z from it, Å)": "Al -1.48 -1.48 1.48; Al 1.48 1.48 -1.48; Al -1.48 1.48 1.48; Al 1.48 -1.48 -1.48; Al -1.48 -1.48 -1.48; Al -1.49 1.48 -1.48; Al 1.55 -1.41 1.55; Al 1.55 1.41 1.55; Ir 0.00 -3.00 0.00; Ir 0.00 3.00 0.00; Ir 3.00 0.00 -0.03; Ir -0.03 0.00 3.00; Ir -0.01 0.00 -3.01; Ir -3.01 0.00 0.00"}, "the highest saddle, in r²SCAN": {"on a hop in which": "an atom of Ir moves 3.05 Å", "that atom's nearest atoms' distances, Å": {"Al": [2.22, 2.27, 2.4, 2.46]}, "guest's nearest atoms' distances, Å": {"Al": [2.54, 2.55, 2.56, 2.57, 2.57, 2.57, 2.64, 2.66], "Ir": [2.93, 2.98, 3.01, 3.02, 3.06, 3.07]}, "guest's Bader charge, e": -1.95, "guest's Bader volume, Å³": 21.4, "guest's moment, μB": 0.0, "relaxation volume, Å³": 1.4, "atoms around the guest (x y z from it, Å)": "Al -1.39 -1.41 1.59; Al 1.40 -1.41 1.59; Al 1.51 1.44 -1.48; Al -1.50 1.44 -1.51; Al 1.47 -1.53 -1.45; Al -1.46 -1.53 -1.46; Al -1.82 1.45 1.24; Al 1.77 1.45 1.36; Ir 0.00 2.93 0.00; Ir 0.01 -0.05 -2.98; Ir -0.10 1.44 2.64; Ir 0.00 -3.02 0.04; Ir 3.05 -0.08 -0.01; Ir -3.07 -0.10 -0.04"}, "path": {"about": "Energies here are r²SCAN's with the quicker settings, over form A, which is the lowest with the final ones. These hops can be repeated without end, and each round advances the guest by 1.73 Å along [1 1 -1] on average.", "forms": {"A": {"energy, eV": 0.0, "form": "The guest is on a site of Ir, 0.01 Å from its centre. Empty site: Ir (4.2 Å from the guest)."}, "B": {"energy, eV": 0.33, "form": "The guest is on a site of Ir, 0.04 Å from its centre. Empty site: Ir (3.0 Å from the guest)."}}, "hops": [{"from": "A", "to": "B", "in which": "an atom of Ir moves 3.05 Å", "top, eV": 5.28}, {"from": "B", "to": "B", "in which": "the guest moves 3.07 Å", "top, eV": 5.3}, {"from": "B", "to": "A", "in which": "an atom of Ir moves 3.05 Å", "top, eV": 5.28}]}, "notes_on_the_results": {"doubts": ["In r²SCAN this ideal crystal would gain by forming vacancies at any chemical potentials, so a real one probably differs from it, and nothing is given for an equilibrium.", "A host atom's hop limits the path, and atoms can take wrong sites well under its top. Cycles with two host atoms on wrong sites weren't tried, so the barrier is an upper bound."]}, "run_times": ["r²SCAN relaxation of the perfect supercell, in our DFT code (108 atoms): 48 s on 16 vCPUs (AMD EPYC).", "r²SCAN single points at the full cutoff, on the fine mesh with a search for lower electronic states, and on the coarse mesh, in our DFT code, 6 runs (107 to 108 atoms): 31 to 37 s each on one H100.", "single points in PBEsol, RPBE, optB86b-vdW, in our DFT code, 4 runs (107 to 108 atoms): 11 to 47 s each on one H100.", "relaxations of a reference crystal or molecule in each functional, in our DFT code, 8 runs (1 to 2 atoms): 6 to 20 s each on 8 vCPUs (AMD EPYC).", "a search for forms and paths with the learned potential PET-OMat-S 1.0, which only proposes structures (107 atoms): 426 s on 8 vCPUs (AMD EPYC).", "a stretch of the search for the lowest path, which is many r²SCAN relaxations and elastic bands, in our DFT code (107 atoms): 90 s on one H100.", "a search for single sites' forms with the learned potential PET-OMat-S 1.0, which only proposes structures, 2 runs (107 to 108 atoms): 47 to 259 s each on 4 vCPUs (AMD EPYC, Intel Xeon).", "r²SCAN relaxations of one site, in our DFT code, 2 runs (107 to 108 atoms): 35 to 60 s each on 8 vCPUs (AMD EPYC)."]}